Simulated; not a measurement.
{"fragment": "SiHCH3", "formula": "SiCH4", "face": "NiSi₂(111)", "about": "Part of a network of reactions for the thermal atomic layer deposition of NiSi2 on itself. The slab was cut from the crystal at rev-vdW-DF2's lattice (a = 5.437 Å), and is 10.9 Å thick, with its lowest 50% of atoms held and Si outermost. In rev-vdW-DF2 it had the lowest surface energy of 18 endings of 9 low-index faces that aren't polar, each in its smallest cell, at chemical potentials midway between those of the film's equilibria with its two neighbouring solids. In rev-vdW-DF2's tests of this slab with Cl, CO and an adatom, a finer k-mesh than the energies' moved an energy of adsorption by up to 0.02 eV (2.5%), a wider cell (where the site was the same) by 0.009 eV (1.1%), and more held layers by 0.01 eV (1.2%), where the percentages are of those energies' mean size.", "method": "Plane-wave PAW DFT. rev-vdW-DF2 made the structures and vibrations, from starts that learned potentials proposed, and r²SCAN+rVV10, optB88-vdW and RPBE are single points on those structures. optB88-vdW is close kin to rev-vdW-DF2, so their agreement shows little, and RPBE has no dispersion, so it binds large fragments too weakly. A star marks what is adsorbed. Each fragment is alone in its cell on a clean face, where a film that grows is crowded and rough. Energies are electronic, with no zero-point energy unless they say so. The slab is Ni36Si72, with its lowest 54 atoms held, in a cell of 1.15 nm² by 27.5 Å, with a dipole correction. Its k-mesh is 2×2 shifted for structures and 3×3 shifted for energies, which are extrapolated from a Gaussian smearing of 0.2 eV. Each energy had a search for lower electronic states. rev-vdW-DF2's also tested for a magnet, and the other methods have spin only where it found one. Free molecules and solids were relaxed in rev-vdW-DF2 too, in cells and meshes of their own, and each method has one cutoff for them and the slab. Atoms count as bonded within 1.22 times the sum of their covalent radii plus 0.1 Å, and hollows of different stacking aren't told apart. Wavenumbers are with the slab held still, so by the reduced mass the stretch of a bond to one of its atoms is too low, by up to about half where that atom is much the lighter.", "search": "The learned potential PET-MAD relaxed 40 starts, which were made by docking it at random sites. It then tried 16 changes to the lowest. Another learned potential relaxed 96 more starts. DFT relaxed 3 of the proposed structures.", "known_errors": ["Against 9 binding energies of H, O and small molecules on Ru, Rh and Ir, derived from measurements, the mean absolute error was 0.33 eV (29% of the mean size) in rev-vdW-DF2, 0.49 (43%) in r²SCAN+rVV10, 0.33 (29%) in optB88-vdW and 0.29 (25%) in RPBE. In rev-vdW-DF2, all of them were too strong. RPBE's error is mostly that of NH₃ and two alkanes, which it binds too weakly or not at all. In rev-vdW-DF2, 7 differences between them of over 0.2 eV (0.61 on average) were 25% off, and 100% had the right sign. So rev-vdW-DF2 missed our pass mark (0.2 eV and 25%, with differences under 50% off and 85% right in sign). Trends between faces are barely tested. No measured case had a halogen, a precursor or a large ligand, or was on Mo or a compound.", "A random 75 early fragments were searched again, about three times as hard and from another seed. In rev-vdW-DF2 that found a state over 0.1 eV lower (3% of a mean formation energy) in 6 of them, by at most 0.8 eV. The larger ones among them had had about 50 to 65 starts on PET-MAD, where later ones have 112."], "formation_energy_eV": {"reaction": "CH4(g) + SiH4(g) → SiHCH3* + 2 H2(g)", "rev-vdW-DF2": -0.14, "r²SCAN+rVV10": -0.19, "optB88-vdW": -0.08, "RPBE": 0.41, "range": "0.60 eV, 293% of their mean size (0.11 eV without RPBE)", "signs": "differ, but only by RPBE's"}, "in_rev-vdW-DF2": {"bonded": "Si to 1 Ni and 2 Si", "bonds_to_the_slab_Å": {"Si5–Ni(s)": [2.37], "Si5–Si(s)": [2.46, 2.46]}, "own_bonds_Å": {"C1–H2": 1.1, "C1–H3": 1.1, "C1–H4": 1.1, "C1–Si5": 1.88, "Si5–H6": 1.5}, "bader_charge_e": 0.24, "bader_charges_e": {"C1": -0.72, "H2": 0.03, "H3": 0.03, "H4": 0.03, "Si5": 1.48, "H6": -0.61}, "work_function_eV": {"clean": 4.74, "with_it": 4.42}, "d_band_centre_of_the_bonded_atoms_when_clean_eV": -2.67, "largest_move_of_a_slab_atom_Å": 0.1, "wavenumbers_cm-1": "68 88 101 174 176 253 528 648 695 759 819 1231 1399 1400 2048 2947 3026 3029", "poses_and_their_eV_above_it_on_the_structures_mesh": [["Si to 1 Ni and 2 Si", 0.0], ["Si to 1 Ni and 2 Si", 0.1]], "structure_Å": "C1 0.00 0.00 3.00; H2 0.10 -1.09 2.98; H3 1.01 0.44 2.97; H4 -0.50 0.30 3.93; Si5 -1.02 0.59 1.53; H6 -2.28 1.31 1.96; Ni(s) -0.38 0.22 -0.72; Si(s) -0.37 2.47 0.09; Si(s) -2.32 -0.92 0.09"}, "run_times": ["a search for a fragment's poses with the learned potential PET-MAD (114 atoms): 206 s on 16 vCPUs (Intel Xeon).", "relaxations with a learned potential, and not DFT (114 atoms): 13 s on one shared H100.", "rev-vdW-DF2 relaxation of a slab, 4 runs (108 to 114 atoms): 33 to 128 s each on 16 vCPUs (AMD EPYC).", "rev-vdW-DF2 single point on a slab, with a search for lower electronic states, 3 runs (108 to 114 atoms): 26 to 380 s each on 16 vCPUs (AMD EPYC, Intel Xeon).", "r²SCAN+rVV10 single point on a slab, with a search for lower electronic states, 2 runs (108 to 114 atoms): 128 to 181 s each on 16 vCPUs (AMD EPYC).", "optB88-vdW single point on a slab, with a search for lower electronic states, 2 runs (108 to 114 atoms): 47 to 94 s each on 16 vCPUs (AMD EPYC).", "RPBE single point on a slab, with a search for lower electronic states, 2 runs (108 to 114 atoms): 45 to 56 s each on 16 vCPUs (AMD EPYC).", "rev-vdW-DF2 force constants of an adsorbate by finite differences in the DFT code (114 atoms): 494 s on 16 vCPUs (AMD EPYC)."]}